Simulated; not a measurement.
{"formula": "FeB2", "space_group": "Pmmn", "property": "altermagnetism and spin splitting", "method": {"name": "r²SCAN", "program": "dft", "known_error": "Its classing of a given order agreed with a second analysis for all 137 antiferromagnets in our tests, so it is as sure as the calculated order and structure."}, "notes": ["The remaining notes are on the crystal's structure and ground state.", "r²SCAN puts the magnetic metals Cr, Fe and Co too low in energy beside many of their compounds, so one that has been made can seem unstable, most of all where that element is among its competing phases."], "caution": "The crystal's structure or ground state is in some doubt; see the notes after the results.", "structure": {"origin_choice": 2, "cell": {"a": 2.799, "b": 4.355, "c": 3.737}, "sites": [["Fe", "2a", 0.25, 0.25, 0.1511], ["B", "4e", 0.25, 0.0439, 0.6426]], "relaxed_in": "r²SCAN", "starting_structure": "a calculated one from the Alexandria database"}, "values": {"is_altermagnet": false, "largest_spin_moment_within_a_sphere_μB": 0.46}, "ground_state": {"method": "r²SCAN", "program": "dft", "energy_above_hull_meV_per_atom": 65, "magnetic_order": "antiferromagnetic"}, "notes_on_the_results": {"notes": ["In the calculated order, spins are parallel out to 2.80 Å, and opposed in all of the Fe–Fe pairs at 2.82 Å and in none at 3.67 Å. The real crystal's pattern can be another.", "It isn't an altermagnet, since a translation takes one spin's atoms to the other's, which makes the two spins' bands the same at every k-point. None of the orders that were searched is one.", "The remaining notes are on the crystal's structure and ground state.", "Another structure of this formula, one from the Materials Project in space group Pnma, lies 25 meV per atom below the crystal.", "DFT often gives a metal weak moments that the real one lacks, so this one's may not be real."]}}